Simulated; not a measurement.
{"material": "amorphous SiO₂/largely crystalline HfO₂ with an oxide layer of 75% La and 25% Ac", "family": "dipole layers between amorphous silica and largely crystalline hafnia", "design": {"dopant": "Ac", "codopant": "La", "share": 75}, "added_cations_1e14_per_cm2": {"Ac": 1.81, "La": 5.44}, "method": "Learned potentials made this structure. NEP89 quenched the two films, and PET-MAD relaxed them, and then, with every mass set to 25 u, melted the middle of the stack at 5000 K, held it at 3200 K for 4.5 ps, cooled it to 1400 K in 9 ps and then to 100 K, and relaxed it. r²SCAN at 500 eV (PAW, Γ point, dipole correction) then relaxed it for up to 12 steps, towards 0.12 eV/Å. Atoms tagged 0 stayed where the potentials put them, and those tagged 2 moved as one body. The undoped stacks' and crystalline oxides' values were calculated beforehand in the DFT code, with the same PAW files. A threshold shift is the vacuum step of a blank, which is the same stack with a layer of HfO₂, less this stack's.", "check_against_measurements": "This method missed its check: for six elements, differences between mean shifts were 0.32 V off, where 0.25 was allowed and predicting no change gives 0.44. That supports a large change's direction, and not its size. The other quantities are unchecked. No measured shift was compared for Ac.", "limits": "There is no silicon channel, gate metal or fixed charge, and the layer was put at the interface by hand. The potentials have no explicit long-range electrostatics. PET-MAD's energies favour large dipoles more than r²SCAN's do, so it probably exaggerates differences between layers. The slab's free faces can set its gap. The melt's height is fixed by an assumed volume for each oxide, which the added thickness mostly repeats.", "note": "This is one small glass. Its step scatters from glass to glass by 0.6 to 1.2 V, depending on the layer, so only the mean of many is a prediction. A state's shares are as the DFT code divides it among the atoms, and another division would give other shares.", "zero_of_the_shifts": "The blank only adds HfO₂ to HfO₂, which should shift nothing, yet its vacuum step lies 0.26 ± 0.05 V from that of the stack with no layer, for an unknown cause. So the zero of these shifts is unsure by about that much, and those from the blank were mostly more negative than the measured ones.", "threshold_shift_of_all_cells_V": {"mean": -0.598, "standard_error": 0.068, "cells": 128, "mean_from_the_stack_with_no_layer": -0.333}, "r2SCAN": {"vacuum_step_hafnia_less_silica_eV": -1.196, "slab_gap_eV": 4.12, "highest_filled_state_shares": {"O": 0.96, "Si": 0.02, "Hf": 0.0, "La": 0.02, "Ac": 0.0}, "lowest_empty_state_shares": {"O": 0.4, "Si": 0.0, "Hf": 0.59, "La": 0.01, "Ac": 0.0}, "threshold_shift_V": -0.422, "largest_force_left_eV_per_angstrom": 0.33, "dopants": {"Ac": {"effective_coordination_number": 5.88, "oxygen_bond_angstrom": 2.533, "share_of_its_oxygens_on_Si": 0.67, "share_of_its_oxygens_on_Hf": 0.42}, "La": {"effective_coordination_number": 5.84, "oxygen_bond_angstrom": 2.443, "share_of_its_oxygens_on_Si": 0.48, "share_of_its_oxygens_on_Hf": 0.52}}, "Si_O_Si_bridges": 40, "oxygens_on_one_Si": 16, "O_O_bonds": 0}, "structure_from_the_learned_potentials": {"cell_angstrom": [10.5, 10.5, 30.0], "elements": "O O O O O O Si Si O Si Si O Si Si O O O Si O O O O O Si O Si O O O O O O Si O O Si Si Si O Si O O O O Si O O O Si O O Si Si Si O Si O O O Si O Si O O O Si O O O Si O O O Hf O Hf O O Hf O O O O O Hf Hf O O O O O O Hf O Hf O O O O Hf O O O O O O Hf Hf Hf Hf O O Hf O O O Hf Hf O O O Hf O O O Hf Hf Hf O Hf O O O Hf Hf O O Hf O O O O O Hf La O La O La O La O La Ac O O O O O O O La O Ac", "tags": "01001011010111000000111110000110010111011001010100001110001000111111111121122112221212221211211211112221111212112222212221212222212112111211211111111111111111111111", "positions_angstrom": [[6.141, 8.973, 7.609], [0.383, 9.391, 16.716], [9.391, 1.949, 9.369], [10.166, 5.298, 6.563], [1.054, 7.611, 10.021], [6.963, 2.756, 8.722], [8.357, 3.2, 9.488], [9.607, 9.945, 12.734], [1.742, 6.793, 5.791], [4.707, 8.805, 10.75], [8.683, 5.002, 7.169], [8.804, 0.216, 11.478], [8.303, 3.467, 16.322], [2.838, 7.415, 12.77], [5.403, 3.307, 6.764], [3.148, 7.397, 7.968], [1.824, 9.548, 8.292], [3.17, 6.574, 6.563], [3.683, 3.306, 8.742], [4.172, 9.455, 9.358], [5.699, 9.903, 11.431], [6.447, 0.271, 13.869], [7.507, 6.158, 10.376], [2.677, 3.49, 10.038], [5.274, 7.345, 10.41], [0.199, 6.823, 6.313], [8.494, 9.266, 6.885], [4.538, 7.1, 5.835], [6.724, 8.22, 5.314], [3.508, 3.303, 11.475], [4.933, 4.125, 13.665], [7.877, 6.436, 6.948], [0.592, 8.653, 8.879], [1.654, 2.285, 10.107], [10.077, 9.801, 9.362], [9.014, 0.398, 9.879], [1.069, 6.159, 10.703], [4.428, 5.601, 14.296], [7.638, 0.006, 9.123], [8.512, 5.317, 11.355], [4.653, 5.419, 18.942], [3.407, 5.007, 6.815], [8.854, 4.558, 8.743], [10.099, 5.562, 10.969], [5.357, 8.448, 6.252], [8.496, 5.587, 12.937], [4.016, 9.436, 6.594], [4.056, 0.616, 12.973], [8.147, 7.855, 6.103], [7.968, 3.675, 6.484], [6.979, 1.038, 6.776], [7.304, 10.127, 7.597], [4.987, 3.585, 12.127], [5.911, 5.891, 10.104], [4.07, 6.391, 12.879], [4.506, 4.257, 7.73], [0.11, 7.644, 7.715], [5.345, 5.358, 8.644], [3.073, 5.449, 15.189], [3.329, 9.028, 8.043], [9.567, 7.525, 5.335], [6.842, 2.643, 7.112], [8.27, 3.712, 11.027], [0.524, 1.711, 16.011], [3.374, 8.602, 11.727], [5.621, 0.664, 12.538], [2.019, 5.022, 10.035], [2.519, 8.023, 14.211], [5.595, 4.729, 11.166], [0.767, 1.28, 14.467], [1.591, 6.492, 12.225], [9.844, 0.677, 13.873], [10.262, 3.585, 24.684], [3.306, 9.182, 19.263], [7.037, 2.368, 16.566], [10.26, 10.275, 23.159], [5.011, 9.157, 22.872], [6.718, 5.656, 20.893], [4.863, 6.612, 20.54], [5.01, 6.435, 22.672], [5.011, 3.905, 22.862], [6.758, 3.586, 24.682], [1.551, 5.284, 18.909], [8.51, 9.16, 22.866], [5.084, 1.432, 20.57], [6.76, 5.024, 23.152], [10.263, 6.391, 24.624], [10.258, 1.142, 24.636], [6.867, 2.538, 20.308], [1.51, 9.155, 22.867], [10.391, 5.168, 21.013], [6.057, 10.217, 16.628], [1.51, 7.683, 24.256], [3.289, 2.548, 20.821], [3.19, 3.981, 19.392], [8.511, 3.91, 22.87], [7.904, 8.52, 16.908], [3.179, 9.199, 17.079], [10.038, 2.498, 20.402], [6.752, 9.241, 18.426], [5.018, 1.184, 22.675], [8.51, 6.437, 22.67], [3.257, 8.831, 24.686], [1.694, 0.137, 18.891], [3.226, 5.255, 21.022], [5.042, 0.227, 18.9], [5.301, 1.478, 17.235], [1.51, 2.436, 24.261], [8.667, 6.566, 20.618], [5.01, 7.684, 24.259], [4.774, 2.8, 18.712], [3.281, 0.015, 20.93], [10.263, 5.022, 23.153], [3.261, 6.388, 24.628], [1.515, 6.432, 22.67], [10.259, 8.832, 24.683], [3.26, 10.269, 23.158], [10.369, 4.02, 19.147], [6.76, 6.392, 24.627], [6.761, 8.833, 24.685], [8.512, 1.19, 22.675], [1.474, 1.382, 20.507], [1.512, 3.903, 22.866], [7.561, 4.906, 16.494], [3.262, 3.582, 24.683], [3.261, 5.021, 23.153], [8.51, 7.687, 24.254], [5.012, 2.438, 24.257], [3.263, 1.14, 24.627], [8.39, 1.202, 20.555], [1.506, 1.183, 22.678], [6.687, 0.064, 21.071], [3.226, 7.808, 20.826], [6.761, 10.275, 23.16], [1.784, 0.31, 16.803], [7.89, 8.094, 19.639], [1.591, 2.772, 18.92], [8.511, 2.437, 24.261], [8.167, 0.227, 18.772], [1.713, 7.909, 18.853], [6.765, 1.143, 24.635], [1.905, 0.129, 14.654], [10.264, 0.068, 20.947], [1.512, 6.65, 20.513], [10.071, 9.135, 18.868], [9.191, 3.234, 17.693], [1.744, 7.122, 16.358], [8.739, 8.948, 13.677], [7.956, 6.783, 15.084], [10.371, 6.195, 15.436], [8.204, 0.049, 15.521], [5.153, 8.136, 19.181], [2.119, 0.742, 11.704], [0.213, 4.581, 13.805], [8.847, 5.43, 19.017], [5.578, 6.544, 14.957], [5.859, 2.192, 11.994], [0.556, 9.619, 12.158], [1.227, 2.36, 13.369], [9.057, 3.296, 14.941], [10.33, 7.712, 20.7], [6.76, 4.39, 18.688], [3.653, 1.271, 16.306], [4.29, 9.591, 14.881]]}, "structure_after_r2SCAN": {"cell_angstrom": [10.5, 10.5, 30.0], "elements": "O O O O O O Si Si O Si Si O Si Si O O O Si O O O O O Si O Si O O O O O O Si O O Si Si Si O Si O O O O Si O O O Si O O Si Si Si O Si O O O Si O Si O O O Si O O O Si O O O Hf O Hf O O Hf O O O O O Hf Hf O O O O O O Hf O Hf O O O O Hf O O O O O O Hf Hf Hf Hf O O Hf O O O Hf Hf O O O Hf O O O Hf Hf Hf O Hf O O O Hf Hf O O Hf O O O O O Hf La O La O La O La O La Ac O O O O O O O La O Ac", "tags": "01001011010111000000111110000110010111011001010100001110001000111111111121122112221212221211211211112221111212112222212221212222212112111211211111111111111111111111", "positions_angstrom": [[6.141, 8.973, 7.609], [-0.313, 10.461, 16.622], [9.391, 1.949, 9.369], [10.166, 5.298, 6.563], [1.069, 7.642, 10.029], [6.963, 2.756, 8.722], [8.356, 3.201, 9.491], [9.566, 10.011, 12.711], [1.742, 6.793, 5.791], [4.684, 8.76, 10.751], [8.683, 5.002, 7.169], [8.758, 0.238, 11.448], [8.004, 3.559, 16.184], [2.793, 7.315, 12.758], [5.403, 3.307, 6.764], [3.148, 7.397, 7.968], [1.824, 9.548, 8.292], [3.17, 6.574, 6.563], [3.683, 3.306, 8.742], [4.172, 9.455, 9.358], [5.68, 9.856, 11.399], [6.256, 0.338, 13.801], [7.501, 6.175, 10.349], [2.641, 3.551, 9.991], [5.255, 7.321, 10.384], [0.199, 6.823, 6.313], [8.494, 9.266, 6.885], [4.538, 7.1, 5.835], [6.724, 8.22, 5.314], [3.462, 3.357, 11.413], [4.975, 4.066, 13.613], [7.877, 6.436, 6.948], [0.592, 8.653, 8.879], [1.594, 2.371, 9.93], [10.077, 9.801, 9.362], [9.005, 0.408, 9.868], [1.036, 6.169, 10.692], [4.537, 5.562, 14.232], [7.638, 0.006, 9.123], [8.508, 5.331, 11.319], [4.284, 5.578, 18.725], [3.407, 5.007, 6.815], [8.854, 4.558, 8.743], [10.062, 5.583, 10.862], [5.357, 8.448, 6.252], [8.503, 5.61, 12.899], [4.016, 9.436, 6.594], [3.896, 0.616, 12.731], [8.147, 7.855, 6.103], [7.968, 3.675, 6.484], [6.979, 1.038, 6.776], [7.304, 10.127, 7.597], [4.952, 3.567, 12.059], [5.912, 5.88, 10.095], [3.954, 6.217, 12.827], [4.506, 4.257, 7.73], [0.11, 7.644, 7.715], [5.345, 5.358, 8.644], [3.358, 5.416, 15.351], [3.329, 9.028, 8.043], [9.567, 7.525, 5.335], [6.842, 2.643, 7.112], [8.265, 3.718, 11.025], [0.736, 2.306, 15.456], [3.366, 8.506, 11.732], [5.496, 0.668, 12.428], [2.014, 5.087, 9.98], [2.496, 7.915, 14.208], [5.618, 4.717, 11.148], [0.778, 1.333, 14.149], [1.5, 6.468, 12.227], [9.767, 0.779, 13.791], [9.932, 3.754, 24.487], [2.977, 9.362, 19.063], [6.676, 2.616, 16.582], [9.93, 10.444, 22.962], [4.681, 9.326, 22.674], [6.38, 5.821, 20.68], [4.528, 6.771, 20.322], [4.68, 6.604, 22.475], [4.681, 4.074, 22.665], [6.428, 3.755, 24.484], [1.25, 5.396, 18.686], [8.18, 9.329, 22.669], [4.758, 1.596, 20.396], [6.43, 5.193, 22.955], [9.933, 6.56, 24.427], [9.928, 1.311, 24.438], [6.556, 2.707, 20.103], [1.179, 9.324, 22.67], [10.089, 5.321, 20.812], [5.795, 10.368, 16.517], [1.18, 7.852, 24.059], [2.931, 2.71, 20.667], [2.87, 4.098, 19.221], [8.181, 4.079, 22.673], [7.753, 8.7, 16.816], [2.755, 9.512, 16.956], [9.738, 2.658, 20.21], [6.467, 9.385, 18.259], [4.688, 1.353, 22.478], [8.18, 6.606, 22.472], [2.927, 9.0, 24.489], [1.387, 0.269, 18.772], [2.906, 5.409, 20.828], [4.701, 0.359, 18.767], [5.017, 1.615, 17.131], [1.18, 2.605, 24.063], [8.352, 6.708, 20.415], [4.68, 7.853, 24.062], [4.45, 2.94, 18.594], [2.962, 0.175, 20.77], [9.932, 5.191, 22.956], [2.931, 6.558, 24.431], [1.185, 6.601, 22.473], [9.929, 9.001, 24.486], [2.93, 10.438, 22.961], [10.06, 4.156, 18.936], [6.43, 6.561, 24.43], [6.431, 9.002, 24.487], [8.181, 1.359, 22.478], [1.135, 1.525, 20.332], [1.182, 4.072, 22.669], [7.437, 5.06, 16.313], [2.932, 3.752, 24.486], [2.931, 5.19, 22.956], [8.18, 7.856, 24.057], [4.682, 2.607, 24.06], [2.933, 1.31, 24.43], [8.065, 1.376, 20.363], [1.176, 1.352, 22.48], [6.361, 0.238, 20.891], [2.887, 7.964, 20.61], [6.431, 10.444, 22.962], [1.51, 0.776, 16.706], [7.582, 8.244, 19.486], [1.295, 2.855, 18.658], [8.181, 2.606, 24.064], [7.826, 0.399, 18.616], [1.399, 8.016, 18.599], [6.435, 1.312, 24.438], [1.705, 0.12, 14.68], [9.928, 0.226, 20.758], [1.186, 6.804, 20.293], [9.76, 9.322, 18.614], [8.988, 3.301, 17.48], [1.838, 6.879, 16.306], [8.691, 9.017, 13.636], [7.973, 6.98, 14.936], [10.427, 6.114, 15.432], [8.052, 0.335, 15.45], [4.828, 8.268, 18.946], [2.057, 0.658, 11.278], [0.021, 4.33, 13.846], [8.519, 5.53, 18.837], [5.701, 6.601, 14.681], [5.782, 2.167, 11.851], [0.521, 9.678, 12.15], [1.198, 2.194, 12.876], [8.646, 3.108, 14.823], [10.018, 7.856, 20.476], [6.408, 4.556, 18.453], [3.426, 1.556, 16.133], [4.032, 9.757, 14.789]]}, "run_times": ["melt and quench of 2 cells with the learned potential PET-MAD, 64 runs (164 atoms): 1,995 to 6,386 s each on 4 vCPUs (AMD EPYC, Intel Xeon).", "r²SCAN relaxation, 128 runs (164 atoms): 280 to 3,078 s each on 16 vCPUs (AMD EPYC, Intel Xeon).", "HSE06 single point, 4 runs (164 atoms): 790 to 1,304 s each on 16 vCPUs (AMD EPYC, Intel Xeon)."]}